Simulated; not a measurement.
{"material": "amorphous Al₂Sn₂O₇ on AlGaAs₂", "family": "amorphous insulators on silicon, germanium and other cubic channels", "design": {"channel": "AlGaAs2", "host": "Sn", "guest": "Al", "share": 0.5, "nitrogen": 0}, "what": "one cell of amorphous Al₂Sn₂O₇", "formula": "Al22Sn22O77", "method": "Quenched from the melt with the learned potential PET-MAD, which also gave the vibrations, and relaxed with its cell in r²SCAN (our DFT code). The gap with vibrations is from one snapshot, so its difference from the gap at rest is noisy. A gap is at Γ. It passes over one filled level for every 20 anions, and up to as many empty ones that are spread over fewer than ten atoms. The optical permittivity is from r²SCAN in VASP.", "check_against_measurements": {"summary": "This method failed its check, against internal photoemission from one group on 12 channels and photoemission from seven groups on silicon. Between channels, a change in the insulator's conduction edge over the channel's valence edge was 0.68 eV off (root mean square), where 0.5 was allowed and predicting no change gives 0.70. A change of insulator was 0.69 eV off for electrons, against 0.64, and 0.87 for holes, against 0.92. Without silica, both were about twice as far off as predicting no change. Against internal photoemission, the conduction edges of insulators other than silica lay 0.5 eV too low on silicon, on average, and 0.5 eV too high on germanium. Barriers for holes were 0.7 eV too high on average, and Al₂O₃'s and HfO₂'s on silicon 0.9 to 2.3 eV too high. Nine of the alloy channels weren't compared, SiGe among them. The channel's gap, which the barrier for electrons subtracts, is unchecked, as are the density, the permittivity and the bonds.", "properties": {}}, "caveats": ["By our own rule, a cell is partly crystallised if its cations' strongest Bragg peak is over half a perfect crystal's. Glassy ones have 0.15 to 0.4 of it, and some lie between.", "The hybrid's gaps of these glasses can miss those of real films by about 2 eV either way. Silica's is 9.9 eV against a measured 8.9 (Afanas'ev and Stesmans, 2000)."], "quench_ps": 13.8, "partly_crystallised": false, "density_g_cm3": 4.749, "optical_permittivity_zz": 3.348, "gap_ev": {"r2scan": 2.099, "hse06": 3.14, "dielectric_dependent_pbe0": 4.349, "dielectric_dependent_pbe0_with_vibrations": 4.216}, "cations": {"Al": {"anions_around": 4.545, "median_bond_angstrom": 1.807}, "Sn": {"anions_around": 5.682, "median_bond_angstrom": 2.068}}, "largest_force_left_ev_angstrom": 0.048, "structure_from_learned_potential": {"lattice_angstrom": [[11.569, 0.0, 0.0], [0.0, 11.569, 0.0], [0.0, 0.0, 11.569]], "sites_fractional": [["O", 0.6679, 0.0916, 0.2058], ["Al", 0.5626, 0.5069, 0.4902], ["O", 0.856, 0.7423, 0.5057], ["O", 0.2908, 0.5949, 0.1474], ["Al", 0.5708, 0.6397, 0.9664], ["O", 0.2976, 0.6002, 0.5621], ["Al", 0.1619, 0.3305, 0.9723], ["O", 0.9778, 0.9656, 0.4946], ["O", 0.0516, 0.191, 0.4836], ["Al", 0.3746, 0.7132, 0.4798], ["O", 0.4182, 0.0039, 0.6542], ["O", 0.5186, 0.1808, 0.4581], ["O", 0.909, 0.4055, 0.6113], ["O", 0.7915, 0.0928, 0.4958], ["O", 0.5379, 0.6544, 0.1063], ["O", 0.6683, 0.346, 0.617], ["O", 0.2205, 0.8803, 0.2162], ["O", 0.0257, 0.6861, 0.1109], ["Sn", 0.448, 0.6445, 0.246], ["Sn", 0.1546, 0.0582, 0.9478], ["O", 0.4453, 0.7476, 0.6223], ["O", 0.0703, 0.5515, 0.7268], ["O", 0.2062, 0.7529, 0.0063], ["O", 0.258, 0.6933, 0.7666], ["O", 0.8196, 0.2875, 0.3965], ["Al", 0.4542, 0.1404, 0.5929], ["Sn", 0.5759, 0.9547, 0.296], ["O", 0.7037, 0.5496, 0.9677], ["Al", 0.0542, 0.5321, 0.3578], ["Al", 0.2832, 0.4628, 0.4992], ["O", 0.7135, 0.5304, 0.4697], ["Sn", 0.2551, 0.4323, 0.2125], ["O", 0.4428, 0.6399, 0.8804], ["Al", 0.1744, 0.1061, 0.5036], ["Sn", 0.8639, 0.5755, 0.5298], ["O", 0.1925, 0.3831, 0.594], ["O", 0.9574, 0.6065, 0.9249], ["Sn", 0.0179, 0.9296, 0.665], ["O", 0.3025, 0.7075, 0.3387], ["Sn", 0.4017, 0.6048, 0.7113], ["O", 0.4623, 0.8844, 0.875], ["O", 0.1077, 0.4707, 0.9911], ["O", 0.1568, 0.1375, 0.1655], ["Sn", 0.624, 0.1655, 0.823], ["O", 0.895, 0.4235, 0.0735], ["Sn", 0.0376, 0.7882, 0.9653], ["O", 0.9149, 0.3839, 0.8521], ["Al", 0.5982, 0.8729, 0.8181], ["O", 0.5475, 0.1614, 0.9702], ["Al", 0.9182, 0.1605, 0.4239], ["Sn", 0.1796, 0.715, 0.1983], ["O", 0.465, 0.8279, 0.2572], ["O", 0.9679, 0.8887, 0.261], ["O", 0.638, 0.3539, 0.8241], ["O", 0.7256, 0.8791, 0.2513], ["Sn", 0.2788, 0.2927, 0.7177], ["Al", 0.1233, 0.6926, 0.6942], ["O", 0.0897, 0.7845, 0.577], ["O", 0.0609, 0.9452, 0.0442], ["O", 0.8651, 0.8261, 0.9322], ["O", 0.1657, 0.0131, 0.6288], ["O", 0.2996, 0.2718, 0.299], ["O", 0.854, 0.0757, 0.0377], ["Al", 0.5312, 0.383, 0.7093], ["Sn", 0.8483, 0.001, 0.8706], ["O", 0.7062, 0.4814, 0.2179], ["O", 0.0425, 0.5557, 0.5144], ["O", 0.2324, 0.9278, 0.8389], ["Sn", 0.8264, 0.003, 0.1979], ["O", 0.4664, 0.2391, 0.7129], ["O", 0.0812, 0.4843, 0.21], ["Al", 0.0397, 0.4814, 0.8561], ["Sn", 0.684, 0.23, 0.4913], ["Al", 0.6128, 0.1939, 0.1007], ["O", 0.425, 0.4644, 0.2562], ["O", 0.9378, 0.108, 0.2789], ["O", 0.6163, 0.3714, 0.3928], ["O", 0.384, 0.4311, 0.7531], ["O", 0.3124, 0.0694, 0.0166], ["O", 0.0395, 0.7872, 0.7868], ["O", 0.5474, 0.526, 0.6471], ["Al", 0.3321, 0.9086, 0.3252], ["Sn", 0.7873, 0.3974, 0.7367], ["O", 0.4135, 0.0369, 0.2745], ["Al", 0.0575, 0.4456, 0.6154], ["Sn", 0.0952, 0.0059, 0.2434], ["O", 0.2037, 0.0128, 0.3844], ["O", 0.3835, 0.8696, 0.4655], ["O", 0.2009, 0.4743, 0.3763], ["Sn", 0.3308, 0.1587, 0.1606], ["O", 0.0156, 0.0245, 0.8261], ["O", 0.0711, 0.6875, 0.3356], ["O", 0.8005, 0.576, 0.7184], ["O", 0.6026, 0.9518, 0.4725], ["O", 0.6231, 0.8833, 0.6694], ["O", 0.4251, 0.4077, 0.4931], ["O", 0.272, 0.3221, 0.0745], ["O", 0.6512, 0.7411, 0.8763], ["Al", 0.7161, 0.9866, 0.5941], ["Al", 0.0053, 0.5314, 0.0855], ["Al", 0.2826, 0.0183, 0.7264], ["Sn", 0.8848, 0.2586, 0.9852], ["O", 0.3013, 0.1809, 0.5702], ["O", 0.6335, 0.1154, 0.651], ["O", 0.7251, 0.2933, 0.0592], ["O", 0.9018, 0.5074, 0.3637], ["O", 0.8429, 0.9562, 0.6943], ["O", 0.0556, 0.2179, 0.979], ["O", 0.4975, 0.6291, 0.4184], ["Al", 0.4947, 0.8871, 0.5765], ["Al", 0.7643, 0.4359, 0.3472], ["O", 0.1546, 0.3597, 0.8216], ["O", 0.251, 0.1473, 0.8067], ["Al", 0.7433, 0.4484, 0.0824], ["Sn", 0.8053, 0.6656, 0.8692], ["Sn", 0.4626, 0.3137, 0.3413], ["Sn", 0.9886, 0.8099, 0.425], ["O", 0.4927, 0.2411, 0.1818], ["Sn", 0.3282, 0.7901, 0.8956], ["O", 0.8055, 0.1822, 0.8408], ["O", 0.6761, 0.9936, 0.8696]]}, "structure_after_r2scan": {"lattice_angstrom": [[11.523, 0.117, -0.068], [0.117, 11.57, 0.157], [-0.068, 0.157, 11.641]], "sites_fractional": [["O", 0.6668, 0.0902, 0.2047], ["Al", 0.5614, 0.5025, 0.4898], ["O", 0.8511, 0.744, 0.4981], ["O", 0.2859, 0.5994, 0.1545], ["Al", 0.5717, 0.6393, 0.9675], ["O", 0.299, 0.6009, 0.5607], ["Al", 0.1634, 0.3262, 0.9761], ["O", 0.9734, 0.9672, 0.4895], ["O", 0.0519, 0.1888, 0.4824], ["Al", 0.3768, 0.7133, 0.4788], ["O", 0.4196, 0.9998, 0.6532], ["O", 0.5187, 0.18, 0.4599], ["O", 0.9093, 0.4107, 0.614], ["O", 0.7895, 0.0905, 0.4981], ["O", 0.5298, 0.6569, 0.1034], ["O", 0.6691, 0.3408, 0.6202], ["O", 0.2171, 0.8879, 0.2144], ["O", 0.0257, 0.6863, 0.1063], ["Sn", 0.4458, 0.645, 0.2453], ["Sn", 0.1546, 0.0559, 0.9384], ["O", 0.4508, 0.743, 0.6201], ["O", 0.0707, 0.5524, 0.7281], ["O", 0.2092, 0.7538, 0.0052], ["O", 0.2596, 0.6943, 0.7634], ["O", 0.8206, 0.2866, 0.4019], ["Al", 0.4588, 0.1385, 0.5964], ["Sn", 0.578, 0.9529, 0.2974], ["O", 0.7048, 0.5492, 0.9711], ["Al", 0.053, 0.534, 0.3575], ["Al", 0.2838, 0.4643, 0.5008], ["O", 0.7126, 0.5262, 0.4709], ["Sn", 0.253, 0.434, 0.215], ["O", 0.4456, 0.6361, 0.8779], ["Al", 0.1794, 0.1087, 0.5032], ["Sn", 0.862, 0.5772, 0.5254], ["O", 0.1925, 0.3849, 0.5955], ["O", 0.9577, 0.6043, 0.9239], ["Sn", 0.0167, 0.9324, 0.6608], ["O", 0.3022, 0.7195, 0.3374], ["Sn", 0.4032, 0.6032, 0.7105], ["O", 0.4629, 0.8817, 0.8793], ["O", 0.1074, 0.4667, 0.9923], ["O", 0.1543, 0.1466, 0.1756], ["Sn", 0.6246, 0.1664, 0.8236], ["O", 0.8974, 0.4202, 0.0736], ["Sn", 0.0392, 0.7888, 0.9608], ["O", 0.9143, 0.3834, 0.8523], ["Al", 0.5977, 0.8753, 0.8197], ["O", 0.5482, 0.1648, 0.9696], ["Al", 0.9175, 0.1548, 0.4268], ["Sn", 0.1749, 0.7232, 0.1981], ["O", 0.4702, 0.8264, 0.2568], ["O", 0.972, 0.8922, 0.2584], ["O", 0.6385, 0.3556, 0.8243], ["O", 0.7304, 0.8784, 0.2566], ["Sn", 0.2799, 0.292, 0.72], ["Al", 0.1221, 0.6937, 0.6949], ["O", 0.0852, 0.7851, 0.5761], ["O", 0.0598, 0.9444, 0.032], ["O", 0.8653, 0.8253, 0.9275], ["O", 0.1664, 0.0098, 0.6245], ["O", 0.2995, 0.273, 0.3033], ["O", 0.854, 0.0742, 0.0366], ["Al", 0.531, 0.3809, 0.7094], ["Sn", 0.8508, 0.001, 0.8691], ["O", 0.7078, 0.4775, 0.2185], ["O", 0.042, 0.5595, 0.5135], ["O", 0.2355, 0.927, 0.8361], ["Sn", 0.8267, 0.003, 0.1972], ["O", 0.4676, 0.2368, 0.7159], ["O", 0.0788, 0.4849, 0.2116], ["Al", 0.0393, 0.4793, 0.8567], ["Sn", 0.6841, 0.2296, 0.4946], ["Al", 0.6104, 0.196, 0.1004], ["O", 0.4244, 0.465, 0.2559], ["O", 0.9323, 0.11, 0.2803], ["O", 0.6155, 0.3713, 0.3944], ["O", 0.3839, 0.4295, 0.7515], ["O", 0.3053, 0.0812, 0.0174], ["O", 0.0416, 0.7893, 0.785], ["O", 0.5474, 0.5222, 0.645], ["Al", 0.334, 0.9031, 0.3228], ["Sn", 0.7858, 0.4017, 0.7363], ["O", 0.4131, 0.0341, 0.2725], ["Al", 0.0576, 0.4499, 0.6171], ["Sn", 0.0946, 0.0151, 0.2537], ["O", 0.2069, 0.0127, 0.3884], ["O", 0.3871, 0.869, 0.4645], ["O", 0.2018, 0.4776, 0.3774], ["Sn", 0.328, 0.1611, 0.1641], ["O", 0.015, 0.0295, 0.8162], ["O", 0.0681, 0.6896, 0.3333], ["O", 0.7974, 0.5795, 0.7199], ["O", 0.6047, 0.9486, 0.4733], ["O", 0.6238, 0.8806, 0.6722], ["O", 0.4252, 0.4055, 0.4937], ["O", 0.2732, 0.3251, 0.0798], ["O", 0.6511, 0.7421, 0.8798], ["Al", 0.7147, 0.9838, 0.5952], ["Al", 0.0053, 0.5307, 0.0832], ["Al", 0.2834, 0.0169, 0.7216], ["Sn", 0.8848, 0.2565, 0.985], ["O", 0.303, 0.1802, 0.5742], ["O", 0.6304, 0.1127, 0.6516], ["O", 0.7258, 0.292, 0.0599], ["O", 0.9011, 0.5077, 0.3646], ["O", 0.8424, 0.9543, 0.6937], ["O", 0.0568, 0.2147, 0.9778], ["O", 0.4954, 0.6259, 0.4162], ["Al", 0.4967, 0.884, 0.576], ["Al", 0.7659, 0.4335, 0.3494], ["O", 0.1577, 0.3581, 0.8252], ["O", 0.2488, 0.1431, 0.8005], ["Al", 0.7457, 0.445, 0.0852], ["Sn", 0.8044, 0.6648, 0.8694], ["Sn", 0.4629, 0.3128, 0.3418], ["Sn", 0.9866, 0.8113, 0.4236], ["O", 0.4915, 0.2412, 0.1834], ["Sn", 0.3301, 0.7856, 0.8936], ["O", 0.8058, 0.1821, 0.8404], ["O", 0.6767, 0.9942, 0.868]]}, "run_times": ["r²SCAN and HSE06 on the channel's crystal in our DFT code (8 atoms): 41 s on 16 vCPUs (AMD EPYC).", "melt, quench and vibrations of the glass with PET-MAD, 6 runs (121 atoms): 2,527 to 3,013 s each on 4 vCPUs (AMD EPYC).", "r²SCAN relaxation of the glass in our DFT code, 6 runs (121 atoms): 102 to 208 s each on 16 vCPUs (AMD EPYC, Intel Xeon).", "levels of the glass in our DFT code, once with HSE06 and twice with dielectric-dependent PBE0, 6 runs (121 atoms): 276 to 430 s each on 16 vCPUs (AMD EPYC, Intel Xeon).", "melt and quench of the insulator on the channel with PET-MAD, 10 runs (243 atoms): 783 to 2,420 s each on 16 vCPUs (AMD EPYC, Intel Xeon).", "r²SCAN relaxation of the stack in our DFT code, 10 runs (243 atoms): 183 to 547 s each on 16 vCPUs (AMD EPYC, Intel Xeon)."]}